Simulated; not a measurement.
{"formula": "RbK2NpCl6", "space_group": "P2_1/c", "property": "magnetic ground state among collinear orders", "method": {"name": "r²SCAN+U (U = 1 eV on Np)", "program": "dft", "known_error": "Our tests don't give its error for the magnetic order of a compound of Np or Pu, and it can choose the wrong order, or give one to a crystal that really has none."}, "notes": ["The moments are spins alone, and a site's is that within a sphere whose radius is about 0.4 of its atom's shortest bond.", "The values with spin–orbit coupling rest on a further run, with no atom moved and the spins started along c. All the others leave it out. A small change in an actinide's spin doesn't show that the coupling matters little.", "The moments on neptunium are the spins alone, without the orbital moment, which opposes the spin and is usually as large or larger. The real moments on neptunium, and their order, may be quite different, or they may vanish.", "This is the lowest state found from six collinear starts."], "caution": "Some of these results are doubtful; see the notes after them.", "structure": {"cell": {"a": 7.539, "b": 8.208, "c": 13.496, "beta": 126.42}, "sites": [["Rb", "2a", 0, 0, 0], ["K", "4e", 0.271, 0.0773, 0.7396], ["Np", "2d", 0.5, 0, 0.5], ["Cl", "4e", 0.1225, 0.0802, 0.2714], ["Cl", "4e", 0.2685, 0.6735, 0.0621], ["Cl", "4e", 0.4305, 0.222, 0.0893]], "relaxed_in": "r²SCAN+U (U = 1 eV on Np)", "starting_structure": "a calculated one from the Alexandria database"}, "values": {"magnetic_order": "ferromagnetic", "kind_of_order_is_decided_in_this_method": false, "net_moment_μB_per_formula_unit": 4.0, "magnetisation_T": 0.14, "site_moments_μB": {"Np": 3.7}, "with_spin_orbit": {"sizes_of_spin_moments_μB": {"Np": 3.57}, "net_spin_moment_μB_per_formula_unit": 3.88}, "without_it_on_the_same_k_points": {"sizes_of_spin_moments_μB": {"Np": 3.7}, "net_spin_moment_μB_per_formula_unit": 4.0}}, "ground_state": {"method": "r²SCAN+U", "program": "dft", "energy_above_hull_meV_per_atom": 38}, "notes_on_the_results": {"notes": ["The magnetic order is undecided, since the lowest states are too close to rank with confidence. One of them has opposed spins and no net moment, and the values are for another. The spins lie 7.5 Å or more apart and hardly couple, so they would be paramagnetic at all but the lowest temperatures.", "The electrons with a U may settle in several states, and this is the lowest that a search found in this cell."]}}